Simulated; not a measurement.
{"formula": "K3PuSe4", "space_group": "P2/c", "property": "relaxed structure and formation energy", "method": {"name": "r²SCAN+rVV10", "program": "dft", "known_error": "On compounds of Pa to Cm in our tests, with or without rVV10, it missed over 50 measured formation enthalpies by 0.07 to 0.08 eV per atom and 147 volumes by 2.2% on average."}, "notes": ["A learned potential took the relaxation's first steps, and DFT finished it. No distortion of lower symmetry was looked for, except any that an order of spins or orbitals brings, so the crystal may be unstable against one.", "The values with spin–orbit coupling rest on a further run, with no atom moved and the spins started along c. All the others leave it out. With Pa to Cm we haven't tested the coupling's effect on the formation energy against measurement, and it can differ much between functionals and between programs.", "The hull is built from a list of measured and predicted phases of these elements, in the same method. Most of those were relaxed by a learned potential and then loosely by DFT, which in a few left the potential's cell as it was.", "In our tests the cohesive energies of Th to Cm missed by up to 1 eV per atom.", "The density takes Pu's mass number as 244.", "A label such as K1 counts that element's sites, in the structure's order.", "The formation energy is relative to bcc K, distorted δ-Pu (not its usual form, antiferromagnetic in r²SCAN+rVV10, unlike the real metal) and trigonal Se.", "Our list of phases has no other structure of this formula, so none was compared.", "A partly filled 5f shell has several states in r²SCAN, and a calculation can end in one that is up to 0.1 eV per atom above the lowest, with another gap and another ranking of the magnetic orders.", "The moments on plutonium are the spins alone, without the orbital moment, which opposes the spin and is usually as large or larger. The real moments on plutonium, and their order, may be quite different, or they may vanish.", "Plutonium has no stable isotope, so this crystal is radioactive.", "r²SCAN+rVV10 can choose the wrong magnetic order, or give one to a crystal that really has none."], "caution": "Some of these results are doubtful; see the notes after them.", "values": {"formation_energy_eV_per_atom": -1.401, "energy_above_hull_meV_per_atom": 84, "cohesive_energy_eV_per_atom": 3.56, "band_gap_eV": 0.14, "gap_is_direct": false, "least_direct_gap_eV": 0.31, "density_g_per_cm3": 4.45, "volume_Å3_per_atom": 31.57, "magnetic_order": "antiferromagnetic", "kind_of_order_is_decided_in_this_method": true, "net_moment_μB_per_formula_unit": 0.0, "formation_energy_with_spin_orbit_eV_per_atom": -1.424, "band_gap_with_spin_orbit_eV": 0.16, "dimensions_of_bonding": 3, "is_polar": false, "nearest_neighbours_Å": {"Pu–Se": 2.71, "K–Se": 3.15}, "neighbours": {"K1": "6 Se (2 at 3.17, 2 at 3.18 and 2 at 3.54 Å) [KSe₆ octahedron, uneven bonds, angles 76 to 104°]", "K2": "6 Se (2 at 3.15, 2 at 3.56 and 2 at 3.57 Å, the nearest two 163° apart) [KSe₆ octahedron, uneven bonds, angles 71 to 102°]", "K3": "6 Se (2 at 3.22, 2 at 3.24 and 2 at 3.26 Å) [KSe₆ octahedron, angles 74 to 105°]", "Pu": "6 Se (2 at 2.71, 2 at 2.80 and 2 at 2.88 Å) [PuSe₆ octahedron, angles 81 to 95°]", "Se1": "1 Pu at 2.71 Å and 5 K at 3.15 to 3.56 Å", "Se2": "2 Pu at 2.80 and 2.88 Å (99° apart) and 4 K at 3.18 to 3.57 Å"}, "lowest_mixture_of_other_formulas": [{"formula": "K2PuSe3", "space_group": "C2/m", "share_of_atoms": 0.75, "formation_energy_eV_per_atom": -1.61, "structure_is_from": "Alexandria"}, {"formula": "K2Se2", "space_group": "P-62m", "share_of_atoms": 0.25, "formation_energy_eV_per_atom": -1.11, "structure_is_from": "the Materials Project"}], "energy_above_that_mixture_meV_per_atom": 84}, "structure": {"cell": {"a": 8.028, "b": 9.074, "c": 7.377, "beta": 109.97}, "sites": [["K", "2e", 0, 0.1186, 0.25], ["K", "2e", 0, 0.6135, 0.25], ["K", "2f", 0.5, 0.3819, 0.25], ["Pu", "2f", 0.5, 0.8754, 0.25], ["Se", "4g", 0.2764, 0.3342, 0.5397], ["Se", "4g", 0.3008, 0.102, 0.9948]], "relaxed_in": "r²SCAN+rVV10", "before_relaxation": {"source": "a calculated one from the Alexandria database", "space_group": "P2/c", "cell": {"a": 8.117, "b": 9.157, "c": 7.543, "beta": 109.71}, "sites": [["K", "2e", 0, 0.1171, 0.25], ["K", "2e", 0, 0.6189, 0.25], ["K", "2f", 0.5, 0.384, 0.25], ["Pu", "2f", 0.5, 0.8827, 0.25], ["Se", "4g", 0.2793, 0.3275, 0.5433], ["Se", "4g", 0.3047, 0.1002, 0.9979]]}}, "notes_on_the_results": {"notes": ["Through its 6 Se, Pu shares edges with 2 Pu. That count leaves out K.", "Its gap is called direct or indirect in the zone of the magnetic cell, which is twice as large as the crystal's primitive cell and folds its bands. r²SCAN puts the filled 5f levels of plutonium too high and the empty ones too low, so the real gap may be much wider than r²SCAN's.", "Spin–orbit coupling changes the gap by at most a third, and on average narrows the direct gaps by under a third of the least one, so the bands are taken not to be inverted by it. Its band edges weren't searched for again with spin–orbit coupling, so its gap with that may be too wide."]}, "run_times": {"relaxation_and_ground_state": ["The learned potential PET-OMat, first guess at the structure, which DFT may not use (16 atoms): 14 s on 4 vCPUs (AMD EPYC).", "r²SCAN+rVV10 single point, 18 runs (spin-polarised): from 32 s (16 atoms, 72 k-points, light settings) to 13 min (32 atoms, 90 k-points) on 16 vCPUs, summing to 52 min.", "r²SCAN+rVV10 relaxation (16 atoms, 90 k-points, spin-polarised, 6 steps): 3.6 min on 16 vCPUs (AMD EPYC).", "r²SCAN+rVV10 single point with band energies, 4 runs (32 atoms, spin-polarised): from 4.9 min (90 k-points, bands at 10 k-points) to 14 min (18 k-points, bands at 14 k-points) on 16 vCPUs, summing to 33 min.", "r²SCAN+rVV10+SOC single point with band energies (32 atoms, 18 k-points, bands at 14 k-points): 66 min on 16 vCPUs (Intel Xeon).", "Together these used 41 vCPU-hours."]}}